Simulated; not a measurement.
{"formula": "TaS2", "space_group": "P6_3/mmc", "property": "a calculation that gave no result", "of": {"calculation": "the phonons' Boltzmann equation", "settings": {"functional": "r2SCAN", "temperature": 300, "grain": 100}}, "method": {"name": "the phonons' Boltzmann equation, for the crystal as relaxed in r²SCAN+rVV10", "program": "dft"}, "notes": ["The remaining notes are on the crystal's structure and ground state.", "The magnetic orders were compared without spin–orbit coupling, which is strong on Ta, and can change which is lowest."], "caution": "The crystal's structure or ground state is in some doubt; see the notes after the results.", "structure": {"cell": {"a": 3.328, "c": 12.2}, "sites": [["Ta", "2b", 0, 0, 0.25], ["S", "4f", "1/3", "2/3", 0.1226]], "relaxed_in": "r²SCAN+rVV10", "starting_structure": "a measured one from the Crystallography Open Database"}, "ground_state": {"method": "r²SCAN+rVV10", "program": "dft", "energy_above_hull_meV_per_atom": 0, "magnetic_order": "ferromagnetic", "kind_of_order_is_decided_in_this_method": false}, "notes_on_the_results": {"notes": ["The conductivity isn't settled, since in 2 of the first 2 pairs of displaced supercells the electrons settled with other magnetic moments than the crystal's at rest. The supercells have other k-points and another smearing than the ground state, which can change a metal's moments too.", "The remaining notes are on the crystal's structure and ground state.", "The magnetic order is undecided, since the lowest states are too close to rank with confidence. DFT often gives a metal weak moments that the real one lacks, so this one's may not be real.", "Spin–orbit coupling takes the ground state's largest spin moment from 0.31 to 0.17 μB."]}, "run_times": {"this_calculation": ["Drawing of randomly displaced supercells: 1 s on 4 vCPUs (AMD EPYC).", "r²SCAN+rVV10 single point, 4 runs (spin-polarised): from 20 s (18 atoms, 50 k-points) to 44 s (30 atoms, 30 k-points) on 16 vCPUs (AMD EPYC), summing to 2.1 min.", "Together these used 34 vCPU-minutes."]}}